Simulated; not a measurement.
{"formula": "Cs2Au2TiTe4", "space_group": "C222", "property": "electric field gradients and quadrupole couplings", "method": {"name": "r²SCAN+rVV10", "program": "dft", "known_error": "These runs use's own PAW data, which differ from the ground state's."}, "notes": ["The gradients are for atoms at rest. Vzz is the tensor's principal value of largest size. A coupling is the size of eQVzz/h, for the isotope's tabulated quadrupole moment Q (Stone, IAEA, INDC(NDS)-0833, 2021). A site's number counts its element's sites in the structure's order.", "Spin–orbit coupling is left out, which can move the gradients at and beside Au and Te. In our tests it moved some heavy elements' by next to nothing, and Bi's in Bi₂Se₃ by over half.", "The remaining notes are on the crystal's structure and ground state.", "Without spin–orbit coupling, a narrow gap in r²SCAN+rVV10 of a compound of Sb, Te, Hg or Tl can be too wide as well as too narrow."], "structure": {"cell": {"a": 6.373, "b": 15.081, "c": 6.364}, "sites": [["Cs", "4k", 0.25, 0.25, 0.2618], ["Au", "2a", 0, 0, 0], ["Au", "2c", 0.5, 0, 0.5], ["Ti", "2b", 0, 0.5, 0], ["Te", "8l", 0.238, 0.396, 0.7633]], "relaxed_in": "r²SCAN+rVV10", "starting_structure": "a calculated one from the Open Quantum Materials Database"}, "values": {"sites": {"Cs": {"Vzz_1e21_V_per_m2": -4.54, "asymmetry": 0.21, "isotope": "133Cs", "quadrupole_coupling_size_MHz": 0.377, "highest_NQR_line_MHz": 0.08}, "Au1": {"Vzz_1e21_V_per_m2": -7.82, "asymmetry": 0.46, "Vzz_axis": "along a", "isotope": "197Au", "quadrupole_coupling_size_MHz": 103, "highest_NQR_line_MHz": 53.5}, "Au2": {"Vzz_1e21_V_per_m2": -7.94, "asymmetry": 0.46, "Vzz_axis": "along c", "isotope": "197Au", "quadrupole_coupling_size_MHz": 105, "highest_NQR_line_MHz": 54.3}, "Ti": {"Vzz_1e21_V_per_m2": -0.94, "asymmetry": 0.04, "isotope": "49Ti", "quadrupole_coupling_size_MHz": 5.64, "highest_NQR_line_MHz": 1.21}, "Te": {"Vzz_1e21_V_per_m2": 21.6, "asymmetry": 0.76}}}, "ground_state": {"method": "r²SCAN+rVV10", "program": "dft", "energy_above_hull_meV_per_atom": 0, "magnetic_order": "none"}, "notes_on_the_results": {"notes": ["By Löwdin's projections in the DFT code, Au1's d orbitals hold 9.74 electrons, and dxy + dx²−y² − (dxz + dyz)/2 − dz² is +0.02, with z along the axis of Vzz; Au2's d orbitals hold 9.74 electrons, and dxy + dx²−y² − (dxz + dyz)/2 − dz² is +0.02, with z along the axis of Vzz. These counts move charge from anions to cations, so they compare only between sites with like neighbours, and to about 0.03 electron. A positive imbalance makes Vzz more positive, but uneven p orbitals, which aren't counted, often outweigh it.", "The gradient at Au1 and Au2 is less sure than the known error says. Those of linear gold(I) were 11 to 38% too small, and those of square-planar gold(III) up to 1.9 mm/s off, most of all where the measured one is near zero."]}, "run_times": {"this_property": ["r²SCAN+rVV10 single point with electric field gradients (9 atoms, 128 k-points): 34 s on 4 vCPUs (Intel Xeon).", "r²SCAN+rVV10 single point (9 atoms, 128 k-points): 47 s on 4 vCPUs (Intel Xeon).", "Together these used 5.4 vCPU-minutes."]}}